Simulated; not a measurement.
{"material": "amorphous Co₇₀B₁₈Fe₁₂", "nominal_atomic_percent": {"B": 18.0, "Co": 70.0, "Fe": 12.0}, "how_its_cells_were_made": "The learned potential PET-OMat-S 1.0 cooled 4 melts of about 100 atoms (starting temperature 2600 to 2800 K) at 73 to 78 K/ps, with its pressure corrected to DFT's, to 45% of their starting temperature, and then to 300 K in a few ps. VASP, in r²SCAN at one k-point, with collinear spin from a ferromagnetic start, then relaxed each glass's atoms and volume at 0 K. So fast a quench leaves more disorder than a real glass has, and the composition may really crystallise or unmix.", "cell": "Number 4 of 4. One cell's values scatter about the glass's.", "atoms_in_the_cell": {"B": 18, "Co": 70, "Fe": 12}, "structure": {"method": "A learned potential's quench, relaxed in r²SCAN by VASP.", "cubic_cell_side_angstrom": 9.991, "positions_angstrom": {"B": [[9.91, 1.0, 7.75], [8.42, 8.71, 7.08], [5.39, 0.82, 1.17], [3.5, 6.44, 3.44], [6.43, 5.27, 8.43], [6.56, 8.06, 3.64], [1.84, 7.09, 9.3], [0.23, 5.13, 4.05], [2.08, 9.5, 7.53], [5.55, 1.62, 4.32], [7.07, 3.25, 1.84], [3.56, 6.54, 9.49], [7.51, 9.79, 5.98], [8.49, 0.59, 1.94], [4.14, 2.36, 7.09], [0.9, 7.77, 2.22], [3.38, 3.41, 0.46], [7.54, 3.72, 5.8]], "Co": [[5.19, 7.05, 2.61], [0.06, 8.8, 8.24], [2.31, 9.39, 2.64], [6.86, 2.88, 7.65], [1.44, 8.98, 0.48], [9.23, 8.79, 1.7], [8.43, 4.56, 7.93], [7.8, 8.57, 9.53], [1.85, 1.37, 4.12], [3.69, 4.91, 2.01], [0.62, 3.46, 2.7], [2.1, 5.08, 0.07], [3.67, 0.7, 8.04], [3.41, 6.41, 5.71], [0.78, 0.96, 1.83], [3.84, 1.1, 5.44], [9.16, 2.56, 6.51], [9.39, 0.38, 9.96], [9.32, 6.94, 3.58], [1.74, 7.15, 4.03], [8.65, 3.69, 4.13], [2.75, 5.41, 7.86], [4.28, 0.81, 2.93], [7.98, 6.86, 7.66], [1.16, 2.74, 0.27], [7.4, 1.66, 5.17], [0.07, 7.65, 5.99], [6.1, 5.14, 1.74], [3.02, 3.71, 6.02], [4.27, 8.98, 1.35], [5.09, 2.34, 9.17], [6.83, 1.44, 2.7], [2.79, 7.12, 1.43], [8.01, 9.56, 3.75], [2.63, 2.6, 2.17], [7.79, 7.8, 5.34], [0.94, 5.69, 2.17], [4.78, 4.32, 7.51], [4.8, 5.12, 4.38], [7.97, 0.52, 7.91], [7.1, 5.91, 3.99], [7.06, 3.8, 9.92], [8.49, 4.91, 2.13], [6.4, 3.6, 3.66], [1.26, 5.56, 5.92], [3.36, 8.57, 9.11], [2.02, 7.56, 7.29], [4.01, 2.99, 3.87], [1.49, 0.83, 8.98], [5.1, 2.84, 1.51], [3.89, 8.54, 4.04], [2.85, 2.99, 8.54], [7.13, 1.37, 0.2], [8.92, 5.45, 5.73], [6.58, 9.22, 1.76], [0.82, 3.3, 5.12], [6.34, 8.58, 7.28], [7.73, 6.06, 9.86], [0.23, 6.16, 8.17], [4.72, 4.88, 9.77], [5.86, 9.62, 4.84], [0.02, 7.01, 0.37], [9.4, 1.52, 3.76], [5.48, 3.09, 5.73], [2.35, 4.75, 3.94], [5.49, 7.24, 5.31], [5.59, 9.74, 9.28], [6.54, 5.38, 6.35], [2.01, 9.23, 5.42], [4.93, 6.7, 7.86]], "Fe": [[8.9, 2.55, 1.45], [9.59, 0.15, 5.88], [5.76, 0.88, 6.94], [3.34, 1.08, 0.49], [1.7, 1.5, 6.62], [9.69, 4.6, 0.1], [5.56, 7.31, 0.14], [0.83, 3.85, 7.7], [0.31, 9.19, 3.81], [4.09, 8.81, 6.62], [7.61, 7.15, 1.9], [9.02, 2.5, 8.97]]}}, "density": {"method": "The volume that VASP's r²SCAN gave after the learned potential's quench.", "known_error": "Against 31 measured amorphous metals it was 3% high on average, and its root-mean-square error in a change was 9%.", "g_per_cm3": 8.31}}